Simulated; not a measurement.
{"formula": "SnTaNbO6", "space_group": "P-31c", "property": "effective masses", "method": {"name": "r²SCAN without spin–orbit coupling or phonons, as the bare bands' conductivity masses, averaged over each edge's carriers at 300 K", "program": "The DFT code and BoltzTraP2 26.3.1", "known_error": "In our tests against HSE06 with spin–orbit coupling, r²SCAN's mean masses were 8% off for the electrons of 12 semiconductors and 13% off for the holes of nine, which were mostly too light."}, "notes": ["A carrier's mass is the harmonic mean over directions.", "The distance to the next band is the least at one k-point, among the states within 0.1 eV of the edge.", "Spin–orbit coupling on its heavy atoms can change the masses markedly.", "The remaining notes are on the crystal's structure and ground state.", "The gap in r²SCAN is typically 20 to 30% too narrow, by our tests."], "structure": {"cell": {"a": 5.313, "c": 10.316}, "sites": [["Sn", "2b", 0, 0, 0], ["Ta", "2c", "1/3", "2/3", 0.25], ["Nb", "2d", "2/3", "1/3", 0.25], ["O", "12i", 0.0005, 0.3788, 0.1441]], "relaxed_in": "r²SCAN", "starting_structure": "a calculated one from the Alexandria database"}, "values": {"electron_mass_mₑ": 1.2, "electron_masses_by_direction_mₑ": {"in the ab plane": 1.4, "along c": 0.99}, "electron_density_of_states_mass_mₑ": 2.5, "effective_density_of_conduction_states_at_300_K_per_cm3": 9.7e+19, "conduction_bottom_at": "M", "distance_to_the_next_conduction_band_eV": 0.11, "hole_mass_mₑ": 0.63, "hole_masses_by_direction_mₑ": {"in the ab plane": 0.67, "along c": 0.57}, "hole_density_of_states_mass_mₑ": 0.62, "effective_density_of_valence_states_at_300_K_per_cm3": 1.2e+19, "valence_top_at": "Γ", "distance_to_the_next_valence_band_eV": 1.12}, "ground_state": {"method": "r²SCAN", "program": "dft", "energy_above_hull_meV_per_atom": 96, "magnetic_order": "none"}, "run_times": {"this_property": ["r²SCAN single point with band energies (18 atoms, 48 k-points, bands at 35 k-points): 11 s on 4 vCPUs (AMD EPYC).", "r²SCAN single point with band energies, 4 runs (18 atoms, 48 k-points): from 17 s (bands at 209 k-points) to 27 s (bands at 320 k-points) on 16 vCPUs (AMD EPYC), summing to 80 s.", "BoltzTraP2, band interpolation and Boltzmann transport (18 atoms, 6 bands, 441 irreducible k-points): 6 s on 4 vCPUs (AMD EPYC).", "Together these used 22 vCPU-minutes."]}}